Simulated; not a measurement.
{"formula": "ScMnCoC2", "space_group": "I-4m2", "property": "optical response and colour of a metal", "method": {"name": "r²SCAN", "program": "dft", "known_error": "In our tests on 21 metals, its reflectance near 633 nm missed the measured one by 4 percentage points in the median, but by 19 to 28 in copper, TiN and AuAl₂, and in an earlier test by 38 in VN."}, "notes": ["The spectrum is that of independent particles, without local fields or spin–orbit coupling. The free electrons' damping isn't calculated, but taken as 0.1 eV. The transitions between bands are smeared by 0.1 eV, and their lifetimes, which would smooth peaks and dips, are left out.", "A reflectance is a flat surface's at normal incidence, and the colour is that of its mirror reflection in daylight. They and ε are means over polarisations. The film is free-standing and has that mean ε, and the sunlight is AM1.5G. The sphere is far smaller than the wavelength, and a value for a range is a mean over photon energy. The dip is the lowest clear local minimum from 390 to 750 nm, and its place is only rough.", "The lowest plasmon is taken as the first energy at which ε₁ rises through zero with an ε₂ under 2, or under 5 if that zero is sharp. The strongest peak of energy loss can lie far higher. Over 8 eV ε₁ often grazes zero, so the plasmon can be many eV wide, and another zero could have counted. Its energy hasn't been tested against measurement.", "The remaining notes are on the crystal's structure and ground state.", "r²SCAN puts the magnetic metals Cr, Fe and Co too low in energy beside many of their compounds, so one that has been made can seem unstable, most of all where that element is among its competing phases."], "structure": {"cell": {"a": 3.405, "c": 8.872}, "sites": [["Sc", "2a", 0, 0, 0], ["Mn", "2c", 0, 0.5, 0.25], ["Co", "2d", 0, 0.5, 0.75], ["C", "4e", 0, 0, 0.3487]], "relaxed_in": "r²SCAN", "starting_structure": "a guess, made by putting other elements into a known structure and scaling its cell"}, "values": {"unscreened_plasma_energy_of_free_electrons_eV": 4.06, "least_unscreened_plasma_energy_over_polarisations_eV": 3.9, "polarisation_of_plasmon_and_onset": "along c", "lowest_plasmon_eV": 13.87, "interband_onset_eV": null, "reflectance_percent": {"450 nm": 37, "550 nm": 52, "633 nm": 51, "650 nm": 51}, "permittivity_at_633_nm": {"ε1": 4.2, "ε2": 20}, "dip_in_reflectance": {"wavelength_nm": 430, "reflectance_percent": 36}, "interband_ε2": {"0.5 eV": 25, "0.75 eV": 29, "1 eV": 24, "1.25 eV": 18, "1.5 eV": 21, "2 eV": 20, "3 eV": 10, "5 eV": 13}, "colour_CIELAB": {"L*": 77, "a*": -4, "b*": 13, "C*": 14}, "sunlight_absorbed_by_an_opaque_piece_percent": 48, "daylight_through_a_10_nm_film_percent": 25, "width_of_hyperbolic_range_eV": 0.0, "absorption_of_a_small_sphere_in_water_um2_per_um3": {"400 to 700 nm": 17, "700 to 1350 nm": 5.9}, "mean_interband_ε2_from_800_to_2500_nm": 23}, "ground_state": {"method": "r²SCAN", "program": "dft", "energy_above_hull_meV_per_atom": 267, "magnetic_order": "none"}, "notes_on_the_results": {"notes": ["The free electrons' plasma energy is 4.06 eV (3.9 across c and 4.4 along c). The plasmon is given for light polarised along c, where the crystal conducts best. That polarisation's ε₁ first rises through zero at 2.22 eV, but with an ε₂ of 9.6 that is too damped to count as a plasmon. The lowest zero that is sharp, or has little loss, is the plasmon at 13.87 eV.", "Up to 8 eV, the mean ε₂ of the transitions between bands has local peaks of 12 at 3.4 eV and 13 at 5.0 eV. For light polarised along c, the ε₂ of the transitions between bands is already over 1 at 0.3 eV, the lowest energy that is looked at, so no onset is given. A clear window, in which it stays under 1 just above the plasmon, is looked for only where the plasmon lies under 5 eV.", "At 633 nm, by axis, ε is 7.2 + 24i across c and −1.7 + 12i along c. Depending on the polarisation, it reflects 53% across c and 48% along c, a contrast of 5 points.", "Between 0.5 and 5 eV, a small sphere of it in water absorbs with its most prominent peak at 3.76 eV, where its cross-section for each volume is 34 μm² per μm³ and ε is 1.1 + 8.5i for the polarisation that absorbs most. The sphere's plasmon needs ε₁ near −3.5 and a small ε₂.", "From 0.88 eV to 2.16 eV, ε₁ is negative for one polarisation and positive for another, and that is the widest of several such stretches. But to count as hyperbolic it has to be larger in size than ε₂ in both, and no such range is 0.05 eV wide. Within that stretch it comes nearest at 1.21 eV, where ε is 5.4 + 20i across c and −5.2 + 19i along c."]}, "run_times": {"this_property": ["r²SCAN single point with independent-particle optics (5 atoms, 1,125 k-points, 60 bands, k·p interpolation between the k-points): 34 s on 4 vCPUs (AMD EPYC)."]}}